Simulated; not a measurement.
{"material": "amorphous SiO₂/largely crystalline HfO₂ with an oxide layer of 50% Pr and 50% Zr", "family": "dipole layers between amorphous silica and largely crystalline hafnia", "design": {"dopant": "Zr", "codopant": "Pr", "share": 50}, "added_cations_1e14_per_cm2": {"Pr": 3.63, "Zr": 3.63}, "method": "Learned potentials made this structure. NEP89 quenched the two films, and PET-MAD relaxed them, and then, with every mass set to 25 u, melted the middle of the stack at 5000 K, held it at 3200 K for 4.5 ps, cooled it to 1400 K in 9 ps and then to 100 K, and relaxed it. r²SCAN in our DFT code at 500 eV (PAW, Γ point, dipole correction) then relaxed it for up to 12 steps, towards 0.12 eV/Å. Atoms tagged 0 stayed where the potentials put them, and those tagged 2 moved as one body. The undoped stacks' and crystalline oxides' values were calculated beforehand in our DFT code, with the same PAW files. A threshold shift is the vacuum step of a blank, which is the same stack with a layer of HfO₂, less this stack's. The learned potential is poor for open 4f shells, so it melted La in place of Pr, and only the DFT relaxation tells the two apart. There Pr is trivalent, with its 4f electrons held in the core, so their levels are left out of the gap.", "check_against_measurements": "This method missed its check: for six elements, differences between mean shifts were 0.32 V off, where 0.25 was allowed and predicting no change gives 0.44. That supports a large change's direction, and not its size. The other quantities are unchecked. No measured shift was compared for Pr. No measured shift was compared for Zr.", "limits": "There is no silicon channel, gate metal or fixed charge, and the layer was put at the interface by hand. The potentials have no explicit long-range electrostatics. PET-MAD's energies favour large dipoles more than r²SCAN's do, so it probably exaggerates differences between layers. The slab's free faces can set its gap. The melt's height is fixed by an assumed volume for each oxide, which the added thickness mostly repeats.", "note": "This is one small glass. Its step scatters from glass to glass by 0.6 to 1.2 V, depending on the layer, so only the mean of many is a prediction. A state's shares are as our DFT code divides it among the atoms, and another division would give other shares.", "caution": "Some of these results are doubtful; see the notes after them.", "zero_of_the_shifts": "The blank only adds HfO₂ to HfO₂, which should shift nothing, yet its vacuum step lies 0.26 ± 0.05 V from that of the stack with no layer, for an unknown cause. So the zero of these shifts is unsure by about that much, and those from the blank were mostly more negative than the measured ones.", "threshold_shift_of_all_cells_V": {"mean": -0.477, "standard_error": 0.066, "cells": 127, "mean_from_the_stack_with_no_layer": -0.214}, "r2SCAN": {"vacuum_step_hafnia_less_silica_eV": -1.417, "slab_gap_eV": 4.267, "highest_filled_state_shares": {"O": 0.93, "Si": 0.03, "Hf": 0.0, "Pr": 0.04, "Zr": 0.0}, "lowest_empty_state_shares": {"O": 0.39, "Si": 0.01, "Hf": 0.58, "Pr": 0.01, "Zr": 0.02}, "threshold_shift_V": -0.26, "largest_force_left_eV_per_angstrom": 0.151, "dopants": {"Pr": {"effective_coordination_number": 5.53, "oxygen_bond_angstrom": 2.428, "share_of_its_oxygens_on_Si": 0.52, "share_of_its_oxygens_on_Hf": 0.52}, "Zr": {"effective_coordination_number": 4.95, "oxygen_bond_angstrom": 2.067, "share_of_its_oxygens_on_Si": 0.37, "share_of_its_oxygens_on_Hf": 0.42}}, "Si_O_Si_bridges": 40, "oxygens_on_one_Si": 16, "O_O_bonds": 0}, "structure_from_the_learned_potentials": {"cell_angstrom": [10.5, 10.5, 29.0], "elements": "O O O O Si O O Si Si Si O O Si O O O O Si Si O O O O O Si Si O Si O O O O O Si Si Si O Si Si Si Si O O O O O O Si O O O O O O O O O O Si Si Si O O Si O O Si O O O Si O O O Hf O O Hf O O O Hf O O Hf O Hf Hf O O O O Hf Hf Hf O O O Hf Hf O O O O O O O Hf Hf Hf Hf O O Hf Hf O O O O Hf O O Hf Hf O Hf O Hf O O O Hf O O O O O O Hf O O O O O Pr O Zr O O O Zr Pr O Pr O O O O O O Pr O Zr O Zr O", "tags": "0100101111100111011011101001101010000000011100100110101000010000011011102121121212222122211211122112222222111111122211111211211212121212222212111111111111111111111111", "positions_angstrom": [[6.782, 2.084, 7.297], [7.19, 8.026, 10.17], [2.41, 1.189, 8.095], [6.141, 0.869, 5.058], [0.406, 7.083, 11.508], [6.708, 7.78, 6.326], [6.114, 5.776, 11.974], [10.413, 1.982, 10.862], [10.194, 5.002, 9.585], [6.419, 8.661, 11.435], [0.74, 2.877, 15.389], [4.824, 8.987, 5.179], [7.979, 6.825, 6.744], [6.044, 2.72, 16.086], [4.812, 6.15, 9.616], [0.792, 5.851, 10.451], [10.348, 5.186, 7.98], [2.375, 0.472, 9.559], [8.561, 7.306, 9.686], [9.706, 1.882, 7.7], [1.403, 1.359, 10.537], [7.29, 8.322, 12.743], [9.777, 7.923, 10.604], [5.014, 4.557, 7.495], [5.209, 0.889, 10.801], [10.426, 5.354, 6.364], [1.465, 5.712, 5.912], [2.206, 3.445, 14.943], [2.031, 9.428, 9.187], [2.702, 5.34, 8.19], [10.268, 3.484, 10.183], [10.083, 3.88, 5.808], [10.062, 2.116, 12.438], [9.359, 0.531, 8.534], [7.016, 2.098, 5.685], [4.957, 0.007, 5.786], [5.346, 5.989, 5.236], [6.513, 0.741, 8.155], [1.21, 9.049, 7.818], [5.143, 7.518, 5.846], [9.977, 2.309, 6.154], [8.729, 5.684, 9.934], [8.871, 10.021, 14.023], [4.92, 8.036, 11.46], [9.336, 6.486, 5.869], [7.905, 10.429, 8.173], [3.765, 0.386, 10.354], [2.366, 6.455, 7.063], [0.948, 1.643, 5.819], [6.19, 10.257, 11.415], [6.031, 1.39, 9.531], [7.331, 5.355, 6.934], [10.386, 6.31, 12.883], [8.602, 1.874, 5.345], [3.894, 3.778, 9.976], [1.222, 7.476, 7.608], [6.362, 3.542, 5.285], [3.753, 7.246, 6.709], [2.174, 0.802, 6.499], [4.835, 6.436, 11.209], [5.979, 4.816, 6.214], [10.334, 9.829, 8.093], [5.356, 10.391, 7.384], [4.13, 4.898, 8.811], [1.809, 9.721, 6.471], [1.61, 7.971, 12.086], [4.604, 2.904, 16.791], [3.577, 0.885, 5.678], [9.4, 0.958, 10.091], [5.053, 2.036, 11.93], [7.453, 9.223, 14.097], [8.545, 7.534, 8.064], [7.654, 5.516, 22.116], [0.858, 8.071, 15.903], [2.402, 6.635, 22.412], [9.461, 10.314, 16.628], [6.49, 5.447, 16.234], [9.404, 1.384, 22.414], [9.366, 6.732, 20.35], [7.652, 8.042, 21.924], [0.713, 0.666, 18.531], [4.152, 4.052, 23.512], [4.144, 2.795, 21.929], [5.903, 8.008, 23.875], [2.402, 1.387, 22.414], [3.422, 8.898, 15.956], [5.904, 6.634, 22.407], [4.152, 9.301, 23.51], [2.405, 5.201, 23.942], [5.853, 1.707, 20.256], [4.622, 7.123, 17.894], [0.65, 8.042, 21.926], [7.826, 7.935, 19.814], [0.795, 2.32, 19.636], [4.006, 3.025, 19.686], [5.906, 5.2, 23.936], [0.651, 2.793, 21.931], [9.707, 8.743, 18.826], [5.883, 0.317, 18.6], [5.904, 1.384, 22.412], [9.404, 2.757, 23.884], [2.4, 8.009, 23.882], [5.903, 10.448, 23.939], [2.404, 10.45, 23.94], [4.152, 0.27, 22.12], [7.652, 2.792, 21.928], [5.736, 4.198, 19.937], [7.889, 3.902, 16.333], [7.469, 2.919, 19.798], [10.014, 0.835, 15.018], [3.96, 7.925, 19.687], [7.324, 8.044, 15.241], [7.594, 1.628, 18.24], [0.653, 9.297, 23.511], [7.654, 9.297, 23.509], [9.404, 10.447, 23.94], [4.502, 4.228, 17.727], [2.594, 1.674, 20.335], [2.444, 6.667, 20.338], [9.211, 0.264, 18.542], [0.485, 6.242, 18.126], [7.654, 0.267, 22.122], [0.78, 4.512, 17.257], [5.999, 5.592, 18.372], [9.402, 8.006, 23.878], [0.701, 7.481, 19.657], [2.135, 3.708, 18.827], [7.655, 4.05, 23.509], [5.913, 6.947, 20.174], [9.402, 5.2, 23.938], [8.625, 2.29, 15.246], [0.654, 4.049, 23.515], [4.423, 1.787, 18.009], [5.902, 2.76, 23.88], [5.973, 9.801, 16.963], [0.654, 0.266, 22.121], [0.655, 5.514, 22.122], [2.402, 2.759, 23.886], [9.405, 6.633, 22.409], [4.144, 8.044, 21.926], [9.32, 1.682, 20.241], [4.152, 5.518, 22.121], [7.427, 7.119, 18.061], [4.63, 9.709, 19.578], [9.952, 4.206, 13.584], [1.373, 0.29, 15.341], [5.281, 8.138, 16.215], [6.234, 10.253, 14.272], [9.576, 5.05, 16.083], [7.665, 4.335, 18.334], [6.05, 5.57, 13.999], [6.528, 1.938, 13.889], [4.967, 3.951, 13.698], [9.229, 7.477, 16.539], [2.153, 8.644, 18.752], [7.685, 4.366, 14.17], [2.24, 3.434, 13.307], [2.05, 4.983, 15.521], [4.721, 7.006, 14.549], [10.141, 3.232, 18.191], [2.351, 7.277, 14.104], [7.522, 9.862, 19.449], [3.788, 3.736, 12.026], [3.565, 5.762, 12.003], [1.758, 9.552, 16.828], [3.432, 2.688, 15.696]]}, "structure_after_r2SCAN": {"cell_angstrom": [10.5, 10.5, 29.0], "elements": "O O O O Si O O Si Si Si O O Si O O O O Si Si O O O O O Si Si O Si O O O O O Si Si Si O Si Si Si Si O O O O O O Si O O O O O O O O O O Si Si Si O O Si O O Si O O O Si O O O Hf O O Hf O O O Hf O O Hf O Hf Hf O O O O Hf Hf Hf O O O Hf Hf O O O O O O O Hf Hf Hf Hf O O Hf Hf O O O O Hf O O Hf Hf O Hf O Hf O O O Hf O O O O O O Hf O O O O O Pr O Zr O O O Zr Pr O Pr O O O O O O Pr O Zr O Zr O", "tags": "0100101111100111011011101001101010000000011100100110101000010000011011102121121212222122211211122112222222111111122211111211211212121212222212111111111111111111111111", "positions_angstrom": [[6.782, 2.084, 7.297], [7.031, 7.852, 10.026], [2.41, 1.189, 8.095], [6.141, 0.869, 5.058], [0.355, 7.165, 11.446], [6.708, 7.78, 6.326], [5.741, 5.436, 11.842], [10.444, 1.947, 10.836], [10.167, 5.0, 9.581], [6.353, 8.542, 11.302], [0.766, 2.811, 14.969], [4.824, 8.987, 5.179], [7.979, 6.825, 6.744], [6.108, 2.677, 15.89], [4.673, 6.234, 9.568], [0.72, 5.906, 10.418], [10.348, 5.186, 7.98], [2.403, 0.455, 9.546], [8.487, 7.248, 9.658], [9.706, 1.882, 7.7], [1.399, 1.326, 10.486], [7.331, 8.145, 12.519], [9.644, 7.929, 10.587], [5.014, 4.557, 7.495], [5.252, 0.854, 10.782], [10.426, 5.354, 6.364], [1.465, 5.712, 5.912], [2.261, 3.356, 14.596], [2.065, 9.415, 9.167], [2.702, 5.34, 8.19], [10.265, 3.506, 10.295], [10.083, 3.88, 5.808], [10.143, 1.964, 12.436], [9.359, 0.531, 8.534], [7.016, 2.098, 5.685], [4.957, 0.007, 5.786], [5.346, 5.989, 5.236], [6.513, 0.741, 8.155], [1.21, 9.049, 7.818], [5.143, 7.518, 5.846], [9.977, 2.309, 6.154], [8.676, 5.628, 9.907], [8.48, 10.306, 13.668], [4.858, 7.965, 11.507], [9.336, 6.486, 5.869], [7.905, 10.429, 8.173], [3.781, 0.406, 10.369], [2.366, 6.455, 7.063], [0.948, 1.643, 5.819], [6.212, 10.141, 11.261], [6.041, 1.412, 9.518], [7.331, 5.355, 6.934], [10.413, 6.43, 12.864], [8.602, 1.874, 5.345], [4.002, 3.753, 9.941], [1.222, 7.476, 7.608], [6.362, 3.542, 5.285], [3.753, 7.246, 6.709], [2.174, 0.802, 6.499], [4.601, 6.412, 11.168], [5.979, 4.816, 6.214], [10.334, 9.829, 8.093], [5.356, 10.391, 7.384], [4.13, 4.898, 8.811], [1.809, 9.721, 6.471], [1.55, 8.113, 11.903], [4.633, 2.958, 16.483], [3.577, 0.885, 5.678], [9.378, 0.975, 10.088], [5.224, 1.971, 11.948], [7.366, 9.129, 13.82], [8.545, 7.534, 8.064], [7.727, 5.577, 21.715], [0.859, 8.043, 15.559], [2.475, 6.696, 22.012], [9.735, 10.322, 16.14], [6.72, 5.307, 15.99], [9.477, 1.445, 22.013], [9.448, 6.846, 19.961], [7.725, 8.104, 21.523], [0.802, 0.677, 18.114], [4.225, 4.113, 23.112], [4.217, 2.856, 21.529], [5.976, 8.069, 23.475], [2.475, 1.448, 22.013], [3.337, 9.035, 15.577], [5.978, 6.695, 22.007], [4.225, 9.362, 23.11], [2.478, 5.262, 23.542], [5.95, 1.776, 19.889], [4.774, 7.263, 17.457], [0.722, 8.103, 21.526], [7.915, 8.05, 19.418], [0.854, 2.328, 19.234], [4.051, 3.125, 19.338], [5.979, 5.261, 23.536], [0.724, 2.854, 21.531], [9.786, 8.816, 18.382], [5.949, 0.42, 18.252], [5.977, 1.446, 22.012], [9.476, 2.818, 23.484], [2.473, 8.07, 23.481], [5.976, 10.51, 23.538], [2.477, 10.512, 23.54], [4.225, 0.331, 21.72], [7.725, 2.853, 21.528], [5.781, 4.26, 19.54], [8.064, 3.716, 16.231], [7.548, 2.993, 19.457], [10.128, 0.926, 14.391], [4.029, 7.994, 19.219], [7.432, 8.042, 15.018], [7.714, 1.811, 17.788], [0.726, 9.358, 23.111], [7.726, 9.358, 23.109], [9.477, 10.508, 23.54], [4.529, 4.332, 17.331], [2.646, 1.73, 19.943], [2.523, 6.745, 19.93], [9.288, 0.34, 18.002], [0.534, 6.232, 17.778], [7.727, 0.328, 21.722], [0.894, 4.529, 16.907], [6.09, 5.684, 17.989], [9.475, 8.067, 23.478], [0.786, 7.556, 19.242], [2.161, 3.774, 18.476], [7.728, 4.112, 23.108], [5.985, 7.023, 19.789], [9.475, 5.261, 23.538], [8.707, 2.207, 15.029], [0.727, 4.11, 23.115], [4.462, 1.878, 17.732], [5.975, 2.821, 23.48], [6.104, 10.041, 16.56], [0.727, 0.327, 21.72], [0.728, 5.576, 21.722], [2.475, 2.82, 23.485], [9.478, 6.694, 22.009], [4.217, 8.105, 21.526], [9.4, 1.731, 19.828], [4.225, 5.579, 21.721], [7.546, 7.153, 17.742], [4.714, 9.776, 19.178], [9.975, 4.256, 13.379], [1.421, 0.261, 14.765], [5.198, 8.477, 15.725], [5.92, 9.864, 13.994], [9.656, 4.982, 15.74], [7.844, 4.473, 18.14], [6.142, 5.46, 13.953], [6.615, 1.656, 13.888], [5.0, 3.895, 13.812], [9.283, 7.311, 16.2], [2.22, 8.688, 18.294], [7.766, 4.235, 13.831], [2.402, 3.307, 12.992], [2.075, 4.91, 15.154], [4.814, 6.969, 14.357], [10.201, 3.175, 17.697], [2.401, 7.293, 13.855], [7.632, 9.989, 18.999], [4.077, 3.793, 11.983], [3.305, 5.79, 11.934], [1.551, 9.665, 16.415], [3.397, 2.61, 15.491]]}, "notes_on_the_results": {"known_limit": "Where our DFT code holds a lanthanide's 4f shell in the core, it uses pslibrary's PAW files with an added f projector. That projector was set by agreement with VASP, so a repeat in VASP isn't wholly independent. "}, "run_times": ["melt and quench of 2 cells with the learned potential PET-MAD, 64 runs (166 atoms): 2,256 to 5,454 s each on 4 vCPUs (AMD EPYC, Intel Xeon).", "r²SCAN relaxation in our DFT code, 128 runs (166 atoms): 138 to 1,035 s each on 16 vCPUs (AMD EPYC, Intel Xeon).", "HSE06 single point in our DFT code, 4 runs (166 atoms): 427 to 1,024 s each on 16 vCPUs (AMD EPYC, Intel Xeon)."]}